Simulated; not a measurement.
{"formula": "Ti12Sb3Te", "space_group": "Pmmm", "property": "relaxed structure and formation energy", "method": {"name": "r²SCAN", "program": "dft", "known_error": "On compounds other than oxides and halides in our tests, it missed measured formation enthalpies by 0.06 eV per atom and volumes by 1.6% on average. Its competing phases and elements may have used any of our builds. Put on one zero, their energies agreed within 0.13 meV per atom in nine of ten, but about one magnetic run in fifty ended in another state."}, "notes": ["A learned potential took the relaxation's first steps, and DFT finished it. No distortion of lower symmetry was looked for, except any that an order of spins or orbitals brings, so the crystal may be unstable against one.", "The values with spin–orbit coupling rest on a further run, with no atom moved and the spins started along c. All the others leave it out.", "The hull is built from a list of measured and predicted phases of these elements, in the same method. Most of those were relaxed by a learned potential and then loosely by DFT, which in a few left the potential's cell as it was.", "In our tests the cohesive energies of 22 transition metals missed by 0.4 eV per atom on average, and a compound carries its elements' errors in proportion.", "The states at the Fermi level are averaged over about 0.1 eV.", "A label such as Ti1 counts that element's sites, in the structure's order.", "Our list of phases has no other structure of this formula, so none was compared.", "r²SCAN can give a metal moments that are too large, or that the real one lacks, and can choose the wrong order."], "structure": {"cell": {"a": 5.223, "b": 5.218, "c": 10.43}, "sites": [["Ti", "2m", 0, 0.25, 0], ["Ti", "2n", 0, 0.2473, 0.5], ["Ti", "2s", 0.5, 0, 0.1251], ["Ti", "2s", 0.5, 0, 0.3739], ["Ti", "4x", 0.2492, 0.5, 0.2512], ["Sb", "1f", 0.5, 0.5, 0], ["Sb", "2q", 0, 0, 0.2507], ["Te", "1h", 0.5, 0.5, 0.5]], "relaxed_in": "r²SCAN", "before_relaxation": {"source": "a guess, made by putting other elements into another crystal's structure, and relaxing or resizing it with learned potentials", "space_group": "Pmmm", "cell": {"a": 5.19, "b": 5.192, "c": 10.392}, "sites": [["Ti", "2m", 0, 0.2495, 0], ["Ti", "2n", 0, 0.2492, 0.5], ["Ti", "2s", 0.5, 0, 0.1252], ["Ti", "2s", 0.5, 0, 0.3747], ["Ti", "4x", 0.2497, 0.5, 0.2516], ["Sb", "1f", 0.5, 0.5, 0], ["Sb", "2q", 0, 0, 0.2503], ["Te", "1h", 0.5, 0.5, 0.5]]}}, "values": {"formation_energy_eV_per_atom": -0.426, "energy_above_hull_meV_per_atom": 18, "cohesive_energy_eV_per_atom": 4.56, "band_gap_eV": 0.0, "states_at_fermi_level_per_eV_per_atom": 0.74, "unenhanced_sommerfeld_coefficient_mJ_per_K2_per_mol_of_atoms": 1.75, "density_g_per_cm3": 6.24, "volume_Å3_per_atom": 17.76, "magnetic_order": "ferromagnetic", "kind_of_order_is_decided_in_this_method": true, "net_moment_μB_per_formula_unit": 9.53, "formation_energy_with_spin_orbit_eV_per_atom": -0.423, "band_gap_with_spin_orbit_eV": 0.0, "states_at_fermi_level_with_spin_orbit_per_eV_per_atom": 0.73, "dimensions_of_bonding": 3, "is_polar": false, "nearest_neighbours_Å": {"Ti–Ti": 2.58, "Ti–Sb": 2.9, "Ti–Te": 2.91}, "neighbours": {"Ti1 and Ti3": "10 Ti (2 at 2.60 to 2.61 and 8 at 3.20 Å) and 4 Sb at 2.92 Å", "Ti2 and Ti4": "10 Ti (2 at 2.58 to 2.64 and 8 at 3.19 to 3.20 Å), 2 Sb at 2.90 to 2.91 Å and 2 Te at 2.92 to 2.93 Å", "Ti5": "10 Ti (2 at 2.60 to 2.62 and 8 at 3.19 to 3.20 Å), 1 Te at 2.91 Å and 3 Sb (2 at 2.92 and 1 at 2.93 Å)", "Sb1 and Sb2": "12 Ti at 2.90 to 2.93 Å [icosahedron]", "Te": "12 Ti (4 at 2.91, 4 at 2.92 and 4 at 2.93 Å) [TeTi₁₂ icosahedron]"}, "lowest_mixture_of_other_formulas": [{"formula": "Ti3Sb", "space_group": "Pm-3n", "share_of_atoms": 0.75, "formation_energy_eV_per_atom": -0.444, "structure_is_from": "the Materials Project"}, {"formula": "Ti5Te4", "space_group": "I4/m", "share_of_atoms": 0.141, "formation_energy_eV_per_atom": -0.788, "structure_is_from": "the Materials Project"}, {"formula": "Ti", "share_of_atoms": 0.109}], "energy_above_that_mixture_meV_per_atom": 18}, "notes_on_the_results": {"notes": ["The formation energy is relative to ω-Ti (lower in r²SCAN than its usual form), rhombohedral Sb and trigonal Te.", "The relaxed crystal is itself among the listed phases, one built by analogy with a form of Ti₁₂SnSb₃."]}, "run_times": {"relaxation_and_ground_state": ["The learned potential PET-MAD, first guess at the structure, which DFT may not use (16 atoms): 10 s on 4 vCPUs (AMD EPYC).", "r²SCAN single point, 2 runs (16 atoms): 16 s (144 k-points, light settings) and 22 s (36 k-points, spin-polarised) on 4 vCPUs (AMD EPYC).", "r²SCAN single point, 42 runs (spin-polarised): from 12 s (16 atoms, 144 k-points, light settings) to 3.5 min (32 atoms, 192 k-points) on 16 vCPUs (AMD EPYC), summing to 30 min.", "r²SCAN relaxation, 3 runs (spin-polarised): from 28 s (16 atoms, 144 k-points, 5 steps) to 8.8 min (32 atoms, 75 k-points, 8 steps) on 16 vCPUs (AMD EPYC), summing to 10 min.", "r²SCAN single point, 8 runs (16 atoms, 144 k-points, spin-polarised, light settings): 91 s to 6.2 min each on 16 vCPUs (AMD EPYC), summing to 29 min.", "r²SCAN single point with band energies (16 atoms, 384 k-points, bands at 170 k-points, spin-polarised): 72 s on 16 vCPUs (AMD EPYC).", "r²SCAN single point with density of states (16 atoms, 64 k-points, 512-point k-mesh for the density of states, spin-polarised): 25 s on 16 vCPUs (AMD EPYC).", "r²SCAN+SOC single point with density of states (16 atoms, 64 k-points, 512-point k-mesh for the density of states): 2.1 min on 16 vCPUs (AMD EPYC).", "Together these used 19 vCPU-hours."]}}